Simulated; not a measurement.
{"formula": "Mg2Te3O8", "space_group": "C2/c", "property": "phonon spectrum", "method": {"name": "harmonic phonons by finite displacements in r²SCAN", "program": "The DFT code for the forces and phonopy 4.13 for the interpolation, with our own scripts for the force constants and sums", "known_error": "In our tests of r²SCAN on insulators without moments, the highest optical frequency at Γ, without any longitudinal shift, was typically 1.3% from the measured one (91 crystals) and the entropy at 298 K 1.2% (62), with nine in ten within about 6 and 4%, but one soft polar mode was 30% too low."}, "notes": ["The force constants are from frozen waves at 6 distinct wavevectors, on a superlattice that is at least 10 Å across.", "The LO–TO splitting is from Born charges and ε∞ found by perturbation theory with r²SCAN.", "The optical frequencies at Γ are without the shift of the longitudinal modes.", "The sums over the modes are given whether or not the crystal survives to each temperature, and leave out anharmonicity and thermal expansion.", "An instability between the calculated wavevectors could be missed, as could a weak one to a uniform strain.", "The Debye temperature is that of a Debye spectrum with the same mean frequency, and can lie far from the usual one, which rests on the sound waves.", "The dispersion's lines are in the reciprocal axes of the conventional cell, and run from Γ up to the wave that doubles the primitive cell. A point with * is interpolated, which is least sure for the lowest branches, and can make a real mode imaginary. At ζ = 0 the longitudinal modes have their shift for that direction.", "Wavevectors q are in the reciprocal axes of the conventional cell.", "The values leave out spin–orbit coupling.", "The remaining notes are on the crystal's structure and ground state.", "The gap in r²SCAN is typically 20 to 30% too narrow, by our tests."], "structure": {"cell": {"a": 12.64, "b": 5.232, "c": 11.616, "beta": 98.52}, "sites": [["Mg", "8f", 0.2322, 0.1917, 0.3528], ["Te", "4e", 0, 0.8405, 0.25], ["Te", "8f", 0.1366, 0.1881, 0.0568], ["O", "8f", 0.0804, 0.0659, 0.3528], ["O", "8f", 0.1143, 0.1334, 0.636], ["O", "8f", 0.2005, 0.3544, 0.1926], ["O", "8f", 0.2369, 0.4916, 0.9733]], "relaxed_in": "r²SCAN", "starting_structure": "a calculated one from the Materials Project"}, "values": {"has_imaginary_modes": false, "highest_frequency_cm-1": 795, "optical_frequencies_at_gamma_cm-1": [64, 72, 72, 85, 90, 113, 116, 124, 127, 128, 131, 134, 147, 155, 155, 182, 185, 186, 188, 194, 194, 215, 224, 238, 238, 256, 259, 273, 278, 298, 302, 303, 303, 322, 323, 333, 340, 345, 346, 356, 358, 359, 359, 373, 374, 384, 393, 402, 412, 419, 431, 481, 483, 492, 511, 514, 517, 538, 538, 549, 575, 595, 630, 635, 636, 648, 674, 701, 711, 737, 740, 757, 761, 761, 785], "highest_longitudinal_frequency_at_gamma_cm-1": 795, "frequencies_at_zone_boundary_cm-1": {"q = (1, 0, 0)": [33, 66, 68, 77, 78, 90, 90, 93, 94, 102, 124, 124, 127, 136, 140, 149, 158, 160, 181, 188, 196, 201, 205, 209, 214, 219, 246, 249, 256, 258, 271, 273, 277, 280, 292, 304, 311, 311, 320, 325, 325, 340, 349, 354, 354, 363, 387, 390, 390, 391, 420, 425, 429, 455, 472, 488, 490, 517, 524, 528, 534, 540, 547, 588, 625, 634, 635, 649, 659, 682, 700, 736, 743, 746, 748, 766, 766, 771], "q = (0, 0, 1/2)": [35, 35, 43, 43, 61, 61, 91, 91, 116, 116, 126, 126, 127, 127, 145, 145, 158, 158, 182, 182, 192, 192, 199, 199, 216, 216, 240, 240, 260, 260, 286, 286, 304, 304, 313, 313, 322, 322, 336, 336, 349, 349, 354, 354, 361, 361, 379, 379, 397, 397, 415, 415, 430, 430, 485, 485, 510, 510, 516, 516, 544, 544, 564, 564, 613, 613, 636, 636, 663, 663, 716, 716, 752, 752, 761, 761, 786, 786], "q = (1/2, 1/2, 0)": [50, 60, 66, 79, 91, 100, 103, 106, 110, 113, 116, 118, 129, 144, 146, 148, 155, 162, 187, 190, 191, 195, 212, 213, 221, 223, 231, 237, 252, 257, 268, 272, 277, 291, 297, 306, 307, 315, 319, 323, 329, 344, 357, 358, 373, 380, 388, 389, 400, 400, 412, 422, 423, 433, 492, 495, 497, 498, 518, 524, 548, 560, 571, 575, 614, 617, 630, 643, 675, 675, 704, 720, 734, 739, 741, 756, 769, 775], "q = (1, 0, 1/2)": [57, 57, 71, 71, 78, 78, 90, 90, 108, 108, 122, 122, 125, 125, 152, 152, 159, 159, 181, 181, 200, 200, 212, 212, 215, 215, 248, 248, 259, 259, 272, 272, 280, 280, 291, 291, 307, 307, 326, 326, 338, 338, 343, 343, 364, 364, 378, 378, 394, 394, 422, 422, 444, 444, 474, 474, 512, 512, 529, 529, 541, 541, 550, 550, 634, 634, 647, 647, 674, 674, 710, 710, 739, 739, 762, 762, 772, 772], "q = (1/2, 1/2, 1/2)": [57, 63, 66, 81, 87, 90, 100, 110, 111, 116, 116, 124, 130, 136, 145, 147, 159, 166, 179, 190, 190, 202, 205, 210, 224, 227, 237, 238, 239, 252, 252, 277, 277, 286, 305, 310, 310, 319, 321, 326, 332, 344, 357, 362, 368, 377, 385, 390, 398, 406, 411, 417, 428, 433, 492, 495, 497, 498, 517, 524, 547, 560, 563, 591, 607, 617, 626, 656, 665, 676, 708, 713, 734, 738, 746, 754, 770, 774]}, "dispersion_cm-1": {"(ζ, 0, 0)": {"ζ = 0": [0, 0, 0, 64, 72, 72, 85, 90, 113, 116, 124, 127, 128, 131, 144, 147, 155, 181, 185, 186, 188, 189, 194, 215, 223, 224, 237, 238, 256, 265, 273, 278, 298, 303, 303, 314, 322, 323, 333, 340, 346, 350, 356, 359, 359, 373, 374, 375, 384, 393, 412, 419, 424, 431, 481, 486, 492, 514, 517, 533, 538, 549, 575, 591, 595, 630, 635, 636, 653, 674, 701, 737, 740, 757, 758, 761, 761, 785], "ζ = 1/2*": [24, 37, 55, 69, 72, 78, 83, 95, 110, 112, 123, 125, 126, 132, 146, 150, 153, 170, 184, 184, 193, 194, 199, 212, 222, 225, 240, 245, 259, 264, 269, 277, 291, 294, 294, 306, 311, 324, 327, 327, 334, 343, 346, 352, 361, 371, 378, 380, 392, 400, 412, 416, 430, 446, 477, 484, 493, 514, 521, 533, 539, 540, 549, 589, 627, 628, 635, 640, 656, 677, 701, 737, 741, 753, 753, 762, 764, 778], "ζ = 1": [33, 66, 68, 77, 78, 90, 90, 93, 94, 102, 124, 124, 127, 136, 140, 149, 158, 160, 181, 188, 196, 201, 205, 209, 214, 219, 246, 249, 256, 258, 271, 273, 277, 280, 292, 304, 311, 311, 320, 325, 325, 340, 349, 354, 354, 363, 387, 390, 390, 391, 420, 425, 429, 455, 472, 488, 490, 517, 524, 528, 534, 540, 547, 588, 625, 634, 635, 649, 659, 682, 700, 736, 743, 746, 748, 766, 766, 771]}, "(0, ζ, 0)": {"ζ = 0": [0, 0, 0, 64, 72, 72, 85, 91, 113, 116, 124, 127, 128, 131, 134, 149, 155, 155, 182, 186, 188, 189, 194, 194, 215, 227, 237, 256, 256, 259, 273, 278, 302, 303, 303, 312, 322, 323, 333, 345, 346, 350, 356, 358, 359, 363, 373, 374, 384, 402, 410, 412, 419, 433, 483, 492, 505, 511, 517, 538, 538, 549, 553, 575, 608, 630, 635, 636, 648, 692, 701, 711, 737, 740, 758, 761, 780, 785], "ζ = 1/2*": [54, 63, 66, 82, 87, 89, 104, 107, 110, 112, 120, 122, 132, 141, 145, 146, 152, 168, 175, 188, 194, 200, 205, 218, 220, 221, 233, 239, 252, 265, 266, 274, 282, 286, 290, 308, 314, 315, 323, 326, 338, 341, 350, 355, 358, 382, 388, 391, 398, 403, 415, 421, 429, 429, 493, 494, 496, 498, 522, 522, 546, 565, 565, 581, 600, 618, 623, 660, 668, 679, 704, 719, 735, 738, 741, 756, 769, 776], "ζ = 1": [33, 66, 68, 77, 78, 90, 90, 93, 94, 102, 124, 124, 127, 136, 140, 149, 158, 160, 181, 188, 196, 201, 205, 209, 214, 219, 246, 249, 256, 258, 271, 273, 277, 280, 292, 304, 311, 311, 320, 325, 325, 340, 349, 354, 354, 363, 387, 390, 390, 391, 420, 425, 429, 455, 472, 488, 490, 517, 524, 528, 534, 540, 547, 588, 625, 634, 635, 649, 659, 682, 700, 736, 743, 746, 748, 766, 766, 771]}, "(0, 0, ζ)": {"ζ = 0": [0, 0, 0, 64, 72, 73, 85, 90, 113, 116, 124, 127, 128, 131, 135, 147, 155, 158, 185, 185, 186, 188, 194, 215, 220, 224, 237, 238, 256, 273, 278, 294, 298, 303, 303, 315, 322, 323, 333, 340, 346, 348, 356, 359, 359, 360, 374, 384, 393, 401, 412, 419, 429, 431, 481, 492, 505, 514, 514, 517, 538, 549, 560, 575, 595, 630, 635, 636, 651, 674, 701, 734, 740, 757, 761, 761, 785, 788], "ζ = 1/4*": [18, 22, 33, 52, 61, 78, 82, 94, 114, 118, 120, 127, 128, 130, 140, 147, 156, 159, 179, 185, 190, 193, 196, 205, 216, 224, 238, 240, 257, 264, 290, 290, 294, 303, 307, 315, 322, 325, 333, 339, 347, 349, 356, 357, 360, 360, 376, 383, 394, 399, 413, 417, 429, 431, 482, 489, 507, 513, 515, 517, 540, 548, 561, 570, 601, 624, 635, 636, 655, 671, 706, 726, 746, 756, 761, 761, 785, 788], "ζ = 1/2": [35, 35, 43, 43, 61, 61, 91, 91, 116, 116, 126, 126, 127, 127, 145, 145, 158, 158, 182, 182, 192, 192, 199, 199, 216, 216, 240, 240, 260, 260, 286, 286, 304, 304, 313, 313, 322, 322, 336, 336, 349, 349, 354, 354, 361, 361, 379, 379, 397, 397, 415, 415, 430, 430, 485, 485, 510, 510, 516, 516, 544, 544, 564, 564, 613, 613, 636, 636, 663, 663, 716, 716, 752, 752, 761, 761, 786, 786]}}, "density_of_states": {"bin_width_cm-1": 40, "percent_of_modes": [1, 5, 8, 8, 6, 6, 6, 8, 8, 6, 6, 1, 5, 5, 2, 4, 3, 2, 5, 3]}, "mean_frequency_cm-1": 359, "mean_frequency_by_element_cm-1": {"Mg": 311, "Te": 184, "O": 437}, "debye_temperature_of_the_mean_frequency_K": 689, "widest_gap_cm-1": 17, "branch_groups": [{"branches": 54, "range_cm-1": [0, 455], "kinetic_energy_percent": {"O": 48, "Te": 31, "Mg": 21}}, {"branches": 16, "range_cm-1": [472, 692], "kinetic_energy_percent": {"O": 92}}, {"branches": 8, "range_cm-1": [700, 795], "kinetic_energy_percent": {"O": 91}}], "zero_point_energy_meV_per_atom": 66.8, "vibrational_free_energy_meV_per_atom": {"50 K": 67, "100 K": 65, "200 K": 55, "298 K": 38, "600 K": -50, "1000 K": -223}, "vibrational_entropy_J_per_K_mol_atoms": {"50 K": 1.6, "100 K": 5.4, "200 K": 13.3, "298 K": 20.1, "600 K": 35.1, "1000 K": 47.2}, "isochoric_heat_capacity_J_per_K_mol_atoms": {"50 K": 3.2, "100 K": 8.0, "200 K": 15.1, "298 K": 19.0, "600 K": 23.1, "1000 K": 24.2}, "isochoric_specific_heat_at_298_K_J_per_g_K": 0.441, "mean_on_site_force_constant_N_per_m": {"Mg": 153, "Te": 454, "O": 219}, "rms_displacement_along_one_axis_at_298_K_Å": {"Mg": 0.087, "Te": 0.083, "O": 0.098}, "rms_displacement_along_one_axis_at_0_K_Å": {"Mg": 0.052, "Te": 0.034, "O": 0.059}, "rms_displacement_by_axis_at_298_K_Å": {"Mg": {"a": 0.091, "b": 0.085, "c": 0.085}, "Te": {"a": 0.084, "b": 0.084, "c": 0.081}, "O": {"a": 0.1, "b": 0.101, "c": 0.092}}}, "ground_state": {"method": "r²SCAN", "program": "dft", "energy_above_hull_meV_per_atom": 0, "magnetic_order": "none"}, "notes_on_the_results": {"notes": ["The zone's boundary is listed only where a wave doubles the cell. The softest mode there has 66% of its kinetic energy on Te and 26% on O."]}, "run_times": {"this_property": ["r²SCAN single point (26 atoms, 40 k-points): 26 s on 4 vCPUs (AMD EPYC).", "r²SCAN single point, 181 runs: from 11 s (26 atoms, 40 k-points) to 44 s (52 atoms, 20 k-points) on 16 vCPUs (AMD EPYC), summing to 70 min.", "r²SCAN DFPT permittivity and Born charges with their ground state (26 atoms, 24 k-points, further k-points of its own for the field's response): 88 s on 4 vCPUs (Intel Xeon).", "phonopy, phonon spectrum and thermal properties from given force constants (26 atoms): 14 s on 4 vCPUs (AMD EPYC).", "phonopy, phonon density of states from given force constants (26 atoms): 7 s on 4 vCPUs (AMD EPYC).", "phonopy, phonon dispersion from given force constants (26 atoms): 3 s on 4 vCPUs (AMD EPYC).", "Together these used 19 vCPU-hours."]}}